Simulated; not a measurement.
{"formula": "Ni2PtAu", "space_group": "P4/mmm", "property": "magnetocrystalline anisotropy and orbital moments", "method": {"name": "r²SCAN with spin–orbit coupling, in the projected form, by second variation, summed by tetrahedra", "program": "dft", "known_error": "On 20 ferromagnetic metals in our tests, given their measured structures and orders, it had the measured easy direction for 16 and the anisotropy constant within a factor of two for 10, but another order can reverse its sign. r²SCAN has no unique form for spins that can tilt. On 60 random magnets with small cells, in the DFT code but with smearing, older PAW data and coarser k-meshes, the spin–orbit part in its multicollinear form, which we trust less, differed from the projected form's by a median of 21%, and had the other sign for 6. In the projected form, second variation came within 10% of self-consistent runs for 56 of the 58 of those that had both."}, "notes": ["These values belong to the calculated collinear order, which may well not be the real one, and another order would have others.", "The anisotropy field is 2K/M, the magnetic hardness is √(K/μ₀M²), and the bound on the energy product is for a coercivity as large as that field.", "With so heavy an element, second variation can be a third off a self-consistent result.", "The anisotropy is for 0 K, and includes the dipolar energy. We haven't tested the orbital moments against measurements.", "The remaining notes are on the crystal's structure and ground state.", "r²SCAN can give a metal moments that are too large, or that the real one lacks, and can choose the wrong order."], "caution": "The crystal's structure or ground state is in some doubt; see the notes after the results.", "structure": {"cell": {"a": 2.753, "c": 7.161}, "sites": [["Ni", "2g", 0, 0, 0.2396], ["Pt", "1c", 0.5, 0.5, 0], ["Au", "1d", 0.5, 0.5, 0.5]], "relaxed_in": "r²SCAN", "starting_structure": "a calculated one from the Alexandria database"}, "values": {"anisotropy_constant_MJ_per_m3": 2.52, "anisotropy_energy_meV_per_magnetic_atom": 0.43, "easy_axis": "c", "direction_is_clear_of_the_k_point_error": true, "anisotropy_field_T": 15, "magnetic_hardness_parameter": 4.22, "bound_on_the_energy_product_kJ_per_m3": 35, "spin_magnetisation_T": 0.42, "orbital_moments_μB": {"spins along c": {"Ni": 0.036, "Pt": 0.112, "Au": 0.01}, "spins along a": {"Ni": 0.023, "Pt": 0.124, "Au": 0.02}}}, "ground_state": {"method": "r²SCAN", "program": "dft", "energy_above_hull_meV_per_atom": 74, "magnetic_order": "ferromagnetic", "kind_of_order_is_decided_in_this_method": false}, "notes_on_the_results": {"notes": ["Spin–orbit coupling is added to the collinear state by second variation. In r²SCAN the spin moments within atomic spheres are Ni 0.85, Pt 0.40 μB. The magnetic atoms are taken to be those of Ni.", "The easy axis is c. Spins at right angles to it, along a, cost 0.43 meV per magnetic atom more, so K = 2.52 MJ/m³, to within about 0.39 from the k-points and how they are summed.", "In meV per magnetic atom, the energy along a less that along c is made of +0.296 from spin–orbit coupling in second variation with smearing, +0.133 from removing the smearing and −0.002 from the dipolar fields between the atoms (without a sample's shape). Half the change in each element's spin–orbit energy is Ni +0.184, Pt +0.317, Au −0.121. That splits what two elements cause together equally between them, and would add up to the first part if second order were exact.", "Orbital moments are means over a site's atoms, projected on orthogonalised (Löwdin) atomic orbitals, in second variation, and positive where parallel to the atom's spin.", "The dipolar part is summed over the spin density of the run without spin–orbit coupling. It leaves out each atom's field on itself, taking an atom to be all the points that lie nearest to it.", "In its projected form, r²SCAN sees the spin density only along the direction that is being tested, so a tilt of the spins away from that direction has no exchange field.", "The finest k-mesh has 27,000 points. The directions' energies are summed on it by tetrahedra, which have no smearing but converge more slowly with the k-mesh. The density, the spin and orbital moments and the elements' shares have a Gaussian smearing of 0.1 eV. The PAW data and the cutoff, of 627 eV, are the defaults of the DFT code.", "The remaining notes are on the crystal's structure and ground state.", "The magnetic order is undecided, since the lowest states are too close to rank with confidence."]}, "run_times": {"this_property": ["r²SCAN single point (4 atoms, 1,000 k-points, spin-polarised): 13 s on 4 vCPUs (Intel Xeon).", "NumPy and SciPy, dipolar sum over the spin density: 1 s on 4 vCPUs (Intel Xeon).", "r²SCAN single point with force-theorem magnetic anisotropy, continued from the converged state, 2 runs (4 atoms, 1,000 k-points, spin-polarised): 1.7 min (8,000-point k-mesh for the non-self-consistent bands) and 3.7 min (27,000-point k-mesh for the non-self-consistent bands) on 4 vCPUs (Intel Xeon).", "Together these used 23 vCPU-minutes."]}}